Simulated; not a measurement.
{"formula": "La2Ir3AgGa4", "space_group": "P-4m2", "property": "Bader charges", "method": {"name": "r²SCAN, with Bader's analysis of the density", "program": "our DFT code", "known_error": "In our tests on over 100 crystals, our DFT code's and VASP's mean charges of an element differed by 0.01 e in the median, and by about 0.3 e at most, in perchlorates, where our DFT code's match a calculation with all the electrons."}, "notes": ["Sites are numbered by element in the order of the structure's list, and are given only where an element's atoms differ by 0.05 e or more.", "A Bader charge is not an oxidation state: in a salt it's usually smaller, and in an alloy it also counts how the atoms share the space.", "Our own script averages the atoms' charges, and gives any maximum of the density on a bond between two like atoms of a non-metal or metalloid to those atoms.", "Electrons between the atoms, as in an electride, count as an atom's unless the density has a maximum there.", "The values leave out spin–orbit coupling."], "structure": {"cell": {"a": 4.322, "c": 10.384}, "sites": [["La", "2g", 0, 0.5, 0.2554], ["Ir", "1a", 0, 0, 0], ["Ir", "2g", 0, 0.5, 0.6292], ["Ag", "1b", 0.5, 0.5, 0], ["Ga", "1c", 0.5, 0.5, 0.5], ["Ga", "1d", 0, 0, 0.5], ["Ga", "2g", 0, 0.5, 0.8694]], "relaxed_in": "r²SCAN", "starting_structure": "a calculated one from the Alexandria database"}, "values": {"mean_charges_e": {"La": 1.64, "Ir": -1.41, "Ag": -0.36, "Ga": 0.33}, "charges_of_unlike_sites_e": {"Ir1": -1.18, "Ir2": -1.52, "Ga1": 0.4, "Ga2": 0.41, "Ga3": 0.25}, "mean_basin_volumes_Å3": {"La": 21.1, "Ir": 25.0, "Ag": 19.1, "Ga": 14.4}}, "ground_state": {"method": "r²SCAN", "program": "our DFT code", "energy_above_hull_meV_per_atom": 66, "magnetic_order": "none"}, "run_times": {"this_property": ["Our DFT code, r²SCAN single point with Bader charges (10 atoms, 432 k-points): 47 s on 4 vCPUs (AMD EPYC)."]}}